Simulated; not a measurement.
{"formula": "NH5VSe2O7", "space_group": "P2_1/m", "property": "relaxed structure and formation energy", "method": {"name": "r²SCAN+U (U = 1 eV on V)", "program": "dft", "known_error": "On oxides and halides with a U in our tests, it missed measured formation enthalpies by 0.03 eV per atom and volumes by 1% on average. Its competing phases and elements may have used any of our builds. Put on one zero, their energies agreed within 0.13 meV per atom in nine of ten, but about one magnetic run in fifty ended in another state."}, "notes": ["The hull is built from a list of measured and predicted phases of these elements, in the same method. Most of those were relaxed by a learned potential and then loosely by DFT, which in a few left the potential's cell as it was.", "The energies of the metals with a U, and of O₂, F₂ and Cl₂, each have a shift that is fitted to measured formation enthalpies.", "The formation energy leaves out zero-point energy, which matters with so much hydrogen, and in our tests those of compounds rich in N–H bonds lay 0.06 to 0.19 eV per atom below their measured enthalpies.", "A label such as H1 counts that element's sites, in the structure's order.", "Our list of phases has no other structure of this formula, so none was compared.", "In our tests on six oxides and oxyhalides of Ti or V with one d electron, the gap in r²SCAN with a U was 0.1 to 0.7 eV too narrow in three, but about 0.8 too wide in the three whose measured gaps are only 0.1 to 0.2 eV.", "r²SCAN+U can choose the wrong magnetic order, or give one to a crystal that really has none.", "A U can give moments to a compound with one d electron that really has none, as it does the metal SrVO₃, and VO₂, whose ions really pair."], "caution": "Some of these results are doubtful; see the notes after them.", "structure": {"cell": {"a": 4.008, "b": 10.526, "c": 7.909, "beta": 97.97}, "sites": [["N", "2e", 0.3563, 0.25, 0.9838], ["H", "2a", 0, 0, 0], ["H", "2e", 0.1894, 0.25, 0.8735], ["H", "2e", 0.2274, 0.25, 0.0869], ["H", "4f", 0.5049, 0.17, 0.9824], ["V", "2e", 0.9255, 0.25, 0.4553], ["Se", "4f", 0.207, 0.508, 0.3085], ["O", "2e", 0.5222, 0.25, 0.4635], ["O", "4f", 0.0414, 0.6244, 0.7285], ["O", "4f", 0.0728, 0.1174, 0.6319], ["O", "4f", 0.2094, 0.5517, 0.1006]], "relaxed_in": "r²SCAN+U (U = 1 eV on V)", "before_relaxation": {"source": "a measured one from the Crystallography Open Database", "space_group": "P2_1/m", "cell": {"a": 3.988, "b": 10.504, "c": 7.953, "beta": 98.57}, "sites": [["N", "2e", 0.365, 0.25, 0.9982], ["H", "2a", 0, 0, 0], ["H", "2e", 0.22, 0.25, 0.92], ["H", "2e", 0.3, 0.25, 0.08], ["H", "4f", 0.498, 0.181, 0.994], ["V", "2e", 0.9304, 0.25, 0.4545], ["Se", "4f", 0.2018, 0.5095, 0.3103], ["O", "2e", 0.5242, 0.25, 0.4606], ["O", "4f", 0.047, 0.6228, 0.7289], ["O", "4f", 0.0811, 0.1162, 0.6296], ["O", "4f", 0.2075, 0.5563, 0.1059]]}}, "values": {"formation_energy_eV_per_atom": -1.124, "energy_above_hull_meV_per_atom": 60, "band_gap_eV": 2.0, "gap_is_direct": false, "least_direct_gap_eV": 2.1, "density_g_per_cm3": 3.42, "volume_Å3_per_atom": 10.32, "magnetic_order": "antiferromagnetic", "kind_of_order_is_decided_in_this_method": true, "net_moment_μB_per_formula_unit": 0.0, "dimensions_of_bonding": 3, "is_polar": false, "nearest_neighbours_Å": {"N–H": 1.02, "H–O": 1.2, "V–O": 1.63, "Se–O": 1.71}, "neighbours": {"N": "4 H (2 at 1.02 and 2 at 1.03 Å)", "H1": "2 O at 1.20 Å (180° apart)", "H2 and H3": "1 N at 1.02 Å, facing 2 O at 2.34 to 2.36 Å (N–H···O 136 to 145°)", "H4": "1 N at 1.03 Å, facing 1 O at 1.87 Å (N–H···O 158°)", "V": "6 O (1 at 1.63, 4 at 1.98 to 2.00 and 1 at 2.38 Å) [VO₆ octahedron, uneven bonds, angles 77 to 101°]", "Se": "3 O (2 at 1.71 and 1 at 1.72 Å) [SeO₃ trigonal pyramid]", "O1": "2 V at 1.63 and 2.38 Å (176° apart)", "O2 and O3": "1 Se at 1.71 to 1.72 Å and 1 V at 1.98 to 2.00 Å (Se–O–V 121°)", "O4": "1 H at 1.20 Å and 1 Se at 1.71 Å"}, "lowest_mixture_of_other_formulas": [{"formula": "(VO)2(SeO3)2·5H2O", "space_group": "C2/c", "share_of_atoms": 0.633, "formation_energy_eV_per_atom": -1.355, "structure_is_from": "the Materials Project"}, {"formula": "V(SeO3)2", "space_group": "P2_1/c", "share_of_atoms": 0.141, "formation_energy_eV_per_atom": -1.408, "structure_is_by_analogy": true}, {"formula": "H2O", "space_group": "Cmc2_1", "share_of_atoms": 0.117, "formation_energy_eV_per_atom": -1.094, "structure_is_from": "the Materials Project"}, {"formula": "N2", "share_of_atoms": 0.062}, {"formula": "Se", "share_of_atoms": 0.047}], "energy_above_that_mixture_meV_per_atom": 60}, "measured": ["Measured at an unlisted temperature: a = 3.988 Å, b = 10.504 Å, c = 7.953 Å and β = 98.57° (Emirdag-Eanes and Ibers, Journal of Alloys and Compounds 361, 66, 2003; COD 1533140). The relaxed volume is 0.3% larger. In the measured cell, the relaxed fractional coordinates put every atom but H within 0.12 Å of its measured place, and every H within 0.38 Å. A measured place of H is often rough, above all where it was found with X-rays, which hardly see H and put it too near the atom that it is bonded to.", "Measured: volume 10.30 Å³/atom (diffraction)."], "notes_on_the_results": {"notes": ["DFT reaches this structure both by itself and after a learned potential has taken the relaxation's first steps. No distortion of lower symmetry was looked for, except any that an order of spins or orbitals brings, so the crystal may be unstable against one.", "Through its 6 O, V shares corners with 2 V (V–O–V 176°) and 4 Se. Through its 3 O, Se shares corners with 2 V. That count leaves out N.", "The strongest bonds, judged by their lengths, form a three-dimensional network, which would be layers without the V–O bonds of 2.38 Å or more.", "The formation energy is relative to N₂ molecules, H₂ molecules, V's fitted energy, trigonal Se and O₂'s fitted energy.", "The relaxed crystal is itself among the listed phases, one from the Materials Project, and the Materials Project or the COD lists a sample in its space group.", "Occupations of the d shells' natural orbitals, out of 1 for each spin, with U = 1 eV on V: V, majority 0.98, 0.35, 0.29, 0.28, 0.24 and minority 0.30, 0.24, 0.22, 0.21, 0.08.", "The electrons with a U may settle in several states, and this is the lowest that a search found in this cell.", "The band gap is indirect, from the zone-boundary point k = (0.5, 0.5, −0.5) to the zone-boundary point k = (0, 0.5, 0). The least direct gap lies at the zone-boundary point k = (0, 0.5, 0.5). Here k is in the reciprocal axes of the conventional cell."]}, "run_times": {"relaxation_and_ground_state": ["The learned potential PET-OMat, first guess at the structure, which DFT may not use (32 atoms): 13 s on 4 vCPUs (Intel Xeon).", "r²SCAN+U single point, 20 runs (spin-polarised): from 10 s (32 atoms, 40 k-points, light settings) to 34 s (64 atoms, 20 k-points, light settings) on 16 vCPUs, summing to 5.5 min.", "r²SCAN+U single point, 3 runs (32 atoms, light settings): from 19 s (36 k-points) to 33 s (20 k-points, spin-polarised) on 4 vCPUs (AMD EPYC), summing to 79 s.", "r²SCAN+U search for the lowest filling of the orbitals, 3 runs (32 atoms, 8 k-points, spin-polarised, light settings): 31 to 52 s each on 4 vCPUs (AMD EPYC), summing to 2.2 min.", "r²SCAN+U relaxation, 4 runs (32 atoms, spin-polarised): from 29 s (16 k-points, 11 steps) to 57 s (120 k-points, 3 steps) on 16 vCPUs (AMD EPYC), summing to 2.8 min.", "r²SCAN+U single point with band energies, 2 runs (32 atoms, 120 k-points, spin-polarised): 49 s (bands at 26 k-points) and 65 s (bands at 83 k-points) on 16 vCPUs (AMD EPYC).", "Together these used 3.0 vCPU-hours."]}}